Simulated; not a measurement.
{"formula": "Fr2SnPoS2", "space_group": "C2/m", "property": "Mössbauer parameters", "of": {"nucleus": "119Sn"}, "method": {"name": "r²SCAN+rVV10", "program": "dft", "known_error": "In our tests its isomer shifts missed 27 measured ones by 0.12 mm/s on average, and its splittings were typically a quarter off, and too large for tin(II)."}, "notes": ["The parameters are for atoms at rest. Velocities are for the γ ray of 23.87 keV. The splitting has the sign of eQVzz, for the excited level's tabulated quadrupole moment Q of −132 mb (Stone, IAEA, INDC(NDS)-0833, 2021).", "The isomer shift is against CaSnO₃ or SnO₂, from the density at the nucleus by a straight line that is fitted to the measured shifts of 27 sites. How well it ranks similar crystals hasn't been tested.", "Spin–orbit coupling is left out, which can move the gradients at and beside Sn and Po. In our tests it moved some heavy elements' by next to nothing, and Bi's in Bi₂Se₃ by over half.", "Where the asymmetry is near 1, the signs and Vzz's axis say little.", "The remaining notes are on the crystal's structure and ground state.", "Nearly all the compounds of Fr and Po from which the hull is built are copies of like elements' compounds, so a missing competing phase is likelier than usual.", "Without spin–orbit coupling, the gap in r²SCAN+rVV10 of a compound of Pb, Bi or Po can be far wider than the real one, as it is in PbTe and Bi₂Te₃.", "With spin–orbit coupling a gap in r²SCAN+rVV10 is usually too narrow, so it needn't be nearer the real one than the gap without."], "structure": {"cell": {"a": 14.476, "b": 7.683, "c": 10.693, "beta": 124.21}, "sites": [["Fr", "4i", 0.0715, 0, 0.3545], ["Fr", "4i", 0.26, 0, 0.1308], ["Sn", "4i", 0.3858, 0, 0.8136], ["Po", "4i", 0.41, 0, 0.573], ["S", "4g", 0, 0.2645, 0], ["S", "4i", 0.2064, 0, 0.7658]], "relaxed_in": "r²SCAN+rVV10", "starting_structure": "a guess, made by putting other elements into another crystal's structure, with its cell estimated from like compounds, by learned potentials and a fit to DFT's volumes"}, "values": {"sites": {"Sn": {"isomer_shift_mm_per_s": 1.57, "quadrupole_splitting_mm_per_s": 1.35, "Vzz_1e21_V_per_m2": -14.7, "asymmetry": 0.83, "Vzz_axis": "at 27° to its shortest bond (to S)"}}}, "ground_state": {"method": "r²SCAN+rVV10", "program": "dft", "energy_above_hull_meV_per_atom": 11, "magnetic_order": "none"}, "notes_on_the_results": {"notes": ["By Löwdin's projections, Sn's valence shell holds 1.26 s and 2.09 p electrons, of which the p orbital along the axis of Vzz holds 0.76 electrons, and the two across it 0.67 each on average. These counts move charge from anions to cations, so they compare only between sites with like neighbours, and to about 0.03 electron. In our tests an imbalance of under 0.2 electron followed the gradient poorly. In a few test crystals an s electron was worth about +3.6 mm/s of shift, and a p electron −0.4."]}, "run_times": {"this_property": ["r²SCAN+rVV10 single point with electric field gradients (12 atoms, 96 k-points): 26 s on 16 vCPUs (Intel Xeon).", "r²SCAN+rVV10 single point (12 atoms, 96 k-points): 32 s on 16 vCPUs (Intel Xeon).", "Together these used 15 vCPU-minutes."]}}